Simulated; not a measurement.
{"material": "Al on BAs(001)", "family": "semiconductors under one contact", "design": {"semiconductor": "BAs", "face": "(001)", "contact": "Al"}, "name": "Al on BAs(001)", "semiconductor": "BAs", "semiconductor_face": "(001)", "contact": "Al", "contact_structure": "fcc", "contact_space_group": "Fm-3m", "spin": "none, so any magnetic order is left out", "terminating_element": null, "segregated_element": null, "method": "Periodic cells of alternating semiconductor and contact, each with two interfaces and its own orientation of the contact, which takes the strain. The learned potential PET-MAD chose each cell's endings and arrangement. Our DFT code then relaxed all but the semiconductor's middle in r²SCAN (PAW, 480 eV). A barrier joins r²SCAN's Fermi level to the bulk's HSE06 band edges through the electrostatic potential in that middle, with spin–orbit coupling in the valence edge. It and the interface energy are means of the cell's two interfaces. The interface energy is against the bulk semiconductor and the strained contact, whose strain energy is the learned potential's, at the chemical potentials given, which are in the middle of any range that is left free, and against the pure element for any added atoms. That with no reservoir has each cell at the potentials that favour it least, of those that the two crystals allow. A relaxation has settled once its forces are under 0.12 eV/Å and the next step promises under 0.03 eV, or once they are under 0.35 eV/Å and two steps have gained under 0.03 eV.", "check_against_measurements": {"summary": "The calculated electron barriers were compared with 84 published values, for cleanly laid metals and a few silicides on 16 semiconductors, and their difference between two semiconductors under one contact was 0.42 eV off (root mean square), or 0.38 eV without two partly finished cases. Diamond, SiC, GaN and ZnO were then set aside, as their barriers had been 0.6 to 1.2 eV off in separate checks of changing the contact, and on the other eleven it was 0.30 eV off, against 0.58 eV for predicting none, with barriers that were 0.16 eV too low on average, and nearly 0.4 eV on ZnS, ZnTe and CdTe. The difference between two contacts on one III–V crystal was worse than predicting none, and so was that between two nitrides or other such compounds on Si or Ge. On Ge, counting a later comparison, six of the seven contacts that were calculated under 0.35 eV measure 0.49 to 0.60. The ordered alloys, InAs, GaSb, AlSb, AlP, BP, BAs, BeTe, CdSe, the polar faces of CdS, compound contacts on any of these but Si and Ge, hole barriers, interface energies and the effect of changing the face are unchecked.", "properties": {"electron barrier": {"bar": "missed, with an error in a change of 0.42 eV, against a bar of 0.40 and 1.50 for predicting no change, once two partly finished cases are counted", "least_change_taken_as_resolved": "0.45 eV"}}, "failed": {"a barrier's change between two contacts on one III–V crystal": "an error in a change of 0.22 eV, against a bar of 0.40 and 0.17 for predicting no change", "a barrier's change between two nitrides or other such compounds on Si or Ge": "an error in a change of 0.36 eV, against a bar of 0.40 and 0.26 for predicting no change"}}, "notes": ["arsenic's chemical potential is against its layers as r²SCAN relaxed them, which lie much further apart than in grey arsenic", "every interface is clean and at 0 K; the search lets the outer 3 to 4 Å of each crystal mix, which for a reactive metal can take up most or all of the contact, as that may be only 11 Å thick", "the search is short and can miss the lowest arrangement, and the barriers have no image lowering or band bending", "the k-mesh is shifted to leave out the zone's centre, so states at a band's very edge aren't sampled; a negative barrier means that the Fermi level lies in the band, and its size is rough", "VASP supplied the band edges' small steps from the k-mesh to the true extrema, and the spin–orbit shift"], "caution": "Some of these results are doubtful; see the notes after them.", "electron_barrier_eV": 1.27, "hole_barrier_eV": 0.49, "hse06_band_gap_eV": 1.76, "interface_energy_J_per_m2": 0.88, "interface_energy_with_no_reservoir_J_per_m2": 0.96, "values_are": "means over the cells", "cells_without_a_result": 0, "barrier_standard_error_eV": 0.08, "barrier_standard_error_is": "from the 0.14 eV by which such a contact's cells usually scatter", "chemical_potentials_against_the_elements_eV": {"B": -0.1, "As": -0.1, "Al": 0.0}, "cells": [{"contact_face": "(111)", "contact_strains_percent": [1.7, -2.1], "area_angstrom2": 68.7, "formula": "Al53As67B60", "electron_barrier_eV": 1.24, "hole_barrier_eV": 0.52, "interface_energy_J_per_m2": 0.88, "rough_electron_barriers_at_the_semiconductors_upper_and_lower_faces_from_the_field_in_its_middle_eV": [1.19, 1.29], "k_mesh": [4, 4, 1], "largest_force_eV_per_angstrom": 0.1, "relaxation_settled": true, "thickest_mixed_layer_angstrom": 0.4, "contact_atoms": 53, "contact_atoms_over_3.6_angstrom_from_the_semiconductors": 37, "structure_from_the_learned_potential": {"lattice_angstrom": [[3.384, 6.769, 0.0], [-6.769, 6.769, 0.0], [-1.929, -0.149, 39.573]], "species": ["Al", "Al", "Al", "Al", "Al", "Al", "Al", "Al", "Al", "Al", "As", "Al", "Al", "Al", "Al", "Al", "Al", "Al", "Al", "Al", "As", "As", "As", "As", "As", "As", "B", "B", "B", "B", "B", "B", "As", "As", "As", "As", "As", "As", "B", "B", "B", "B", "B", "B", "As", "As", "As", "As", "As", "As", "B", "B", "B", "B", "B", "B", "As", "As", "As", "As", "As", "As", "B", "B", "B", "B", "B", "B", "As", "As", "As", "As", "As", "As", "B", "B", "B", "B", "B", "B", "As", "As", "As", "As", "As", "As", "B", "B", "B", "B", "B", "B", "As", "As", "As", "As", "As", "As", "B", "B", "B", "B", "B", "B", "As", "As", "As", "As", "As", "As", "B", "B", "B", "B", "B", "B", "As", "As", "As", "As", "As", "As", "B", "B", "B", "B", "B", "B", "As", "As", "As", "As", "As", "As", "B", "B", "B", "B", "B", "B", "As", "As", "As", "As", "As", "As", "Al", "Al", "Al", "Al", "Al", "Al", "Al", "Al", "Al", "Al", "Al", "Al", "Al", "Al", "Al", "Al", "Al", "Al", "Al", "Al", "Al", "Al", "Al", "Al", "Al", "Al", "Al", "Al", "Al", "Al", "Al", "Al", "Al", "Al"], "cartesian_positions_angstrom": [[-4.454, 5.564, -16.208], [-1.069, 2.148, -16.15], [-5.073, 8.243, -16.165], [-3.739, 12.931, -16.151], [-1.653, 4.857, -16.166], [-2.358, 7.555, -16.172], [1.027, 4.165, -16.15], [-0.363, 9.539, -16.103], [-3.022, 10.26, -16.059], [0.352, 6.856, -16.072], [-3.367, 4.7, -14.068], [0.085, 0.981, -13.994], [-4.004, 7.233, -13.83], [-0.668, 3.667, -13.792], [-1.264, 6.448, -13.795], [-4.709, 9.852, -13.785], [1.456, 5.664, -13.69], [-1.914, 9.035, -13.684], [0.821, 8.353, -13.62], [-2.607, 11.783, -13.593], [-1.78, 10.288, -11.481], [1.632, 6.874, -11.469], [-1.639, 3.776, -11.341], [-1.677, 6.326, -11.291], [-5.065, 9.719, -11.278], [-5.037, 7.183, -11.343], [-3.432, 3.447, -10.262], [-0.038, 0.053, -10.232], [0.019, 6.722, -10.176], [-3.363, 10.103, -10.172], [0.004, 3.38, -10.124], [-3.372, 6.768, -10.135], [-0.016, 8.476, -9.045], [-3.396, 11.854, -9.031], [0.067, 5.072, -8.935], [-3.431, 5.077, -8.961], [-3.32, 8.454, -8.936], [-0.046, 1.69, -8.948], [-1.689, 5.072, -7.791], [-5.072, 8.454, -7.787], [-1.724, 11.847, -7.779], [1.654, 8.467, -7.78], [1.729, 5.083, -7.756], [-1.655, 8.469, -7.76], [-5.084, 6.768, -6.584], [-1.68, 6.766, -6.584], [-5.062, 10.15, -6.581], [-1.701, 3.387, -6.583], [-1.692, 10.159, -6.575], [1.688, 6.777, -6.576], [-6.772, 6.778, -5.382], [0.002, 3.384, -5.392], [0.0, 6.763, -5.378], [-3.385, 3.393, -5.379], [-3.384, 6.769, -5.392], [-3.381, 10.148, -5.376], [0.002, 1.696, -4.187], [0.0, 5.074, -4.188], [-0.0, 8.462, -4.188], [-3.383, 5.081, -4.187], [-3.384, 8.458, -4.188], [-3.385, 11.849, -4.189], [-5.077, 5.077, -2.992], [-5.077, 8.461, -2.992], [1.692, 5.077, -2.992], [-1.692, 1.692, -2.992], [-1.692, 5.077, -2.992], [-1.692, 8.461, -2.992], [-5.077, 6.769, -1.795], [-5.077, 10.154, -1.795], [1.692, 6.769, -1.795], [-1.692, 3.384, -1.795], [-1.692, 6.769, -1.795], [-1.692, 10.154, -1.795], [-3.384, 3.384, -0.598], [-3.384, 6.769, -0.598], [-3.384, 10.154, -0.598], [-6.769, 6.769, -0.598], [0.0, 3.384, -0.598], [0.0, 6.769, -0.598], [-3.384, 5.077, 0.598], [-3.384, 8.461, 0.598], [-3.384, 11.846, 0.598], [0.0, 1.692, 0.598], [0.0, 5.077, 0.598], [0.0, 8.461, 0.598], [-1.692, 1.692, 1.795], [-1.692, 5.077, 1.795], [-1.692, 8.461, 1.795], [-5.077, 5.077, 1.795], [-5.077, 8.461, 1.795], [1.692, 5.077, 1.795], [-1.692, 3.384, 2.992], [-1.692, 6.769, 2.992], [-1.692, 10.154, 2.992], [-5.077, 6.769, 2.992], [-5.077, 10.154, 2.992], [1.692, 6.769, 2.992], [-6.77, 6.766, 4.187], [-0.0, 3.381, 4.187], [-0.001, 6.768, 4.187], [-3.384, 3.384, 4.187], [-3.384, 6.768, 4.187], [-3.386, 10.15, 4.187], [-0.002, 1.689, 5.384], [-0.0, 5.075, 5.381], [0.001, 8.462, 5.384], [-3.379, 5.077, 5.383], [-3.384, 8.46, 5.386], [-3.39, 11.842, 5.383], [-1.693, 11.843, 6.565], [-1.691, 8.45, 6.58], [-5.08, 8.467, 6.579], [-1.685, 5.062, 6.583], [1.683, 5.086, 6.583], [-1.694, 1.689, 6.585], [-5.084, 6.765, 7.758], [-1.685, 10.152, 7.758], [1.678, 3.4, 7.779], [-1.679, 6.748, 7.778], [1.682, 6.777, 7.793], [-1.684, 3.37, 7.792], [-3.381, 10.185, 8.934], [-3.389, 6.729, 8.935], [0.002, 0.034, 8.966], [-0.004, 10.113, 8.967], [0.001, 3.387, 9.018], [-0.004, 6.758, 9.019], [-3.386, 8.457, 10.04], [-3.384, 11.9, 10.142], [-3.388, 5.016, 10.145], [-0.014, 8.452, 10.222], [0.009, 1.696, 10.222], [-0.004, 5.072, 10.242], [-4.975, 8.458, 11.325], [-1.799, 8.453, 11.327], [-1.694, 11.842, 11.342], [1.736, 5.081, 11.407], [-1.742, 5.063, 11.414], [1.69, 8.459, 11.439], [-2.088, 10.152, 12.514], [-4.691, 6.766, 12.518], [-4.702, 10.134, 12.547], [-2.071, 6.781, 12.557], [1.702, 6.756, 12.654], [-1.712, 3.386, 12.663], [-6.503, 6.94, 14.252], [-0.301, 9.948, 14.255], [-0.211, 7.191, 14.306], [0.225, 2.958, 14.308], [-2.986, 12.134, 16.373], [-3.659, 4.756, 16.387], [1.093, 6.082, 16.493], [-2.334, 9.428, 16.498], [-0.97, 4.059, 16.496], [-4.336, 7.45, 16.534], [-4.976, 10.176, 16.527], [-1.687, 6.711, 16.533], [0.412, 8.757, 16.519], [-0.293, 1.385, 16.531], [-5.917, 6.958, 18.772], [0.184, 2.926, 18.794], [-2.539, 3.598, 18.787], [2.24, 4.952, 18.808], [-0.481, 5.628, 18.8], [-3.212, 6.3, 18.842], [1.524, 7.646, 18.839], [-1.168, 8.331, 18.801], [-3.875, 9.014, 18.84], [-1.834, 11.04, 18.76], [-5.446, 8.552, 21.098], [0.651, 4.463, 21.104], [-2.05, 5.169, 21.093], [2.656, 6.534, 21.094], [-0.046, 7.186, 21.146], [-2.734, 7.867, 21.112], [-1.399, 2.467, 21.13], [-0.723, 9.909, 21.109], [-3.408, 10.577, 21.143], [-4.783, 5.836, 21.128]]}, "structure_relaxed_in_r2scan": {"lattice_angstrom": [[3.384, 6.769, 0.0], [-6.769, 6.769, 0.0], [-1.892, -0.174, 39.675]], "species": ["Al", "Al", "Al", "Al", "Al", "Al", "Al", "Al", "Al", "Al", "As", "Al", "Al", "Al", "Al", "Al", "Al", "Al", "Al", "Al", "As", "As", "As", "As", "As", "As", "B", "B", "B", "B", "B", "B", "As", "As", "As", "As", "As", "As", "B", "B", "B", "B", "B", "B", "As", "As", "As", "As", "As", "As", "B", "B", "B", "B", "B", "B", "As", "As", "As", "As", "As", "As", "B", "B", "B", "B", "B", "B", "As", "As", "As", "As", "As", "As", "B", "B", "B", "B", "B", "B", "As", "As", "As", "As", "As", "As", "B", "B", "B", "B", "B", "B", "As", "As", "As", "As", "As", "As", "B", "B", "B", "B", "B", "B", "As", "As", "As", "As", "As", "As", "B", "B", "B", "B", "B", "B", "As", "As", "As", "As", "As", "As", "B", "B", "B", "B", "B", "B", "As", "As", "As", "As", "As", "As", "B", "B", "B", "B", "B", "B", "As", "As", "As", "As", "As", "As", "Al", "Al", "Al", "Al", "Al", "Al", "Al", "Al", "Al", "Al", "Al", "Al", "Al", "Al", "Al", "Al", "Al", "Al", "Al", "Al", "Al", "Al", "Al", "Al", "Al", "Al", "Al", "Al", "Al", "Al", "Al", "Al", "Al", "Al"], "cartesian_positions_angstrom": [[-4.439, 5.549, -16.202], [-1.082, 2.133, -16.189], [-5.097, 8.219, -16.17], [-3.744, 12.951, -16.179], [-1.689, 4.835, -16.197], [-2.384, 7.532, -16.194], [1.0, 4.132, -16.154], [-0.369, 9.536, -16.149], [-3.05, 10.249, -16.062], [0.354, 6.824, -16.113], [-3.394, 4.678, -14.007], [0.038, 0.982, -14.004], [-4.062, 7.184, -13.772], [-0.733, 3.66, -13.775], [-1.281, 6.431, -13.791], [-4.75, 9.83, -13.765], [1.414, 5.656, -13.694], [-1.976, 9.03, -13.675], [0.763, 8.348, -13.731], [-2.644, 11.777, -13.602], [-1.77, 10.278, -11.457], [1.647, 6.871, -11.466], [-1.627, 3.785, -11.309], [-1.664, 6.351, -11.267], [-5.059, 9.738, -11.252], [-5.016, 7.175, -11.297], [-3.412, 3.448, -10.252], [-0.021, 0.054, -10.233], [0.03, 6.734, -10.17], [-3.357, 10.108, -10.155], [0.015, 3.389, -10.119], [-3.357, 6.772, -10.121], [-0.006, 8.482, -9.036], [-3.389, 11.859, -9.023], [0.073, 5.077, -8.929], [-3.421, 5.078, -8.952], [-3.313, 8.455, -8.923], [-0.041, 1.693, -8.946], [-1.681, 5.075, -7.785], [-5.068, 8.456, -7.782], [-1.716, 11.849, -7.774], [1.663, 8.468, -7.774], [1.734, 5.088, -7.751], [-1.648, 8.471, -7.753], [-5.081, 6.772, -6.579], [-1.672, 6.767, -6.579], [-5.058, 10.151, -6.578], [-1.697, 3.39, -6.58], [-1.688, 10.161, -6.57], [1.694, 6.778, -6.57], [-6.767, 6.78, -5.378], [0.005, 3.385, -5.389], [0.006, 6.763, -5.374], [-3.382, 3.396, -5.378], [-3.378, 6.77, -5.39], [-3.378, 10.148, -5.375], [0.002, 1.697, -4.185], [0.002, 5.074, -4.185], [-0.0, 8.464, -4.187], [-3.382, 5.082, -4.185], [-3.382, 8.458, -4.185], [-3.385, 11.848, -4.188], [-5.077, 5.077, -2.992], [-5.077, 8.461, -2.992], [1.692, 5.077, -2.992], [-1.692, 1.692, -2.992], [-1.692, 5.077, -2.992], [-1.692, 8.461, -2.992], [-5.077, 6.769, -1.795], [-5.077, 10.154, -1.795], [1.692, 6.769, -1.795], [-1.692, 3.384, -1.795], [-1.692, 6.769, -1.795], [-1.692, 10.154, -1.795], [-3.384, 3.384, -0.598], [-3.384, 6.769, -0.598], [-3.384, 10.154, -0.598], [-6.769, 6.769, -0.598], [0.0, 3.384, -0.598], [0.0, 6.769, -0.598], [-3.384, 5.077, 0.598], [-3.384, 8.461, 0.598], [-3.384, 11.846, 0.598], [0.0, 1.692, 0.598], [0.0, 5.077, 0.598], [0.0, 8.461, 0.598], [-1.692, 1.692, 1.795], [-1.692, 5.077, 1.795], [-1.692, 8.461, 1.795], [-5.077, 5.077, 1.795], [-5.077, 8.461, 1.795], [1.692, 5.077, 1.795], [-1.692, 3.384, 2.992], [-1.692, 6.769, 2.992], [-1.692, 10.154, 2.992], [-5.077, 6.769, 2.992], [-5.077, 10.154, 2.992], [1.692, 6.769, 2.992], [-6.769, 6.769, 4.186], [0.0, 3.384, 4.187], [-0.001, 6.77, 4.187], [-3.385, 3.385, 4.186], [-3.384, 6.769, 4.186], [-3.386, 10.153, 4.186], [-0.001, 1.691, 5.383], [-0.001, 5.077, 5.381], [-0.001, 8.462, 5.383], [-3.381, 5.077, 5.381], [-3.386, 8.461, 5.382], [-3.39, 11.845, 5.38], [-1.694, 11.846, 6.563], [-1.694, 8.454, 6.577], [-5.078, 8.469, 6.578], [-1.686, 5.066, 6.581], [1.684, 5.088, 6.581], [-1.694, 1.692, 6.58], [-5.083, 6.768, 7.755], [-1.69, 10.156, 7.755], [1.679, 3.403, 7.774], [-1.683, 6.751, 7.774], [1.682, 6.782, 7.787], [-1.687, 3.372, 7.786], [-3.383, 10.188, 8.932], [-3.39, 6.734, 8.932], [0.001, 0.038, 8.962], [-0.007, 10.118, 8.961], [-0.001, 3.392, 9.006], [-0.005, 6.762, 9.008], [-3.387, 8.461, 10.042], [-3.385, 11.903, 10.139], [-3.39, 5.021, 10.141], [-0.018, 8.454, 10.209], [0.01, 1.704, 10.211], [-0.005, 5.075, 10.228], [-4.98, 8.465, 11.32], [-1.795, 8.457, 11.321], [-1.696, 11.848, 11.338], [1.728, 5.084, 11.398], [-1.737, 5.07, 11.405], [1.687, 8.467, 11.422], [-2.062, 10.152, 12.496], [-4.718, 6.772, 12.5], [-4.716, 10.135, 12.534], [-2.056, 6.79, 12.539], [1.695, 6.766, 12.634], [-1.716, 3.394, 12.65], [-6.521, 6.948, 14.24], [-0.297, 9.964, 14.258], [-0.198, 7.193, 14.288], [0.208, 2.968, 14.286], [-2.995, 12.175, 16.398], [-3.694, 4.774, 16.421], [1.079, 6.104, 16.464], [-2.336, 9.48, 16.463], [-1.0, 4.102, 16.471], [-4.376, 7.478, 16.477], [-4.986, 10.192, 16.522], [-1.727, 6.749, 16.51], [0.378, 8.761, 16.508], [-0.296, 1.405, 16.503], [-5.88, 6.94, 18.745], [0.195, 2.903, 18.79], [-2.515, 3.57, 18.801], [2.269, 4.936, 18.794], [-0.46, 5.611, 18.764], [-3.192, 6.276, 18.828], [1.553, 7.623, 18.844], [-1.144, 8.314, 18.793], [-3.842, 8.999, 18.829], [-1.823, 11.021, 18.761], [-5.434, 8.523, 21.149], [0.655, 4.447, 21.12], [-2.05, 5.144, 21.147], [2.679, 6.516, 21.161], [-0.03, 7.178, 21.177], [-2.721, 7.832, 21.165], [-1.385, 2.446, 21.174], [-0.714, 9.91, 21.156], [-3.404, 10.564, 21.194], [-4.776, 5.798, 21.172]]}}, {"contact_face": "(110)", "contact_strains_percent": [3.8, -2.1], "area_angstrom2": 68.7, "formula": "Al51As67B60", "electron_barrier_eV": 1.19, "hole_barrier_eV": 0.58, "interface_energy_J_per_m2": 0.96, "k_mesh": [4, 4, 1], "largest_force_eV_per_angstrom": 0.097, "relaxation_settled": true, "thickest_mixed_layer_angstrom": 1.2, "contact_atoms": 51, "contact_atoms_over_3.6_angstrom_from_the_semiconductors": 36, "structure_from_the_learned_potential": {"lattice_angstrom": [[6.769, 0.0, 0.0], [0.0, 10.154, 0.0], [2.918, 2.837, 39.681]], "species": ["Al", "Al", "Al", "Al", "Al", "Al", "Al", "Al", "Al", "Al", "Al", "Al", "Al", "Al", "Al", "Al", "As", "As", "As", "As", "As", "As", "B", "B", "B", "B", "B", "B", "As", "As", "As", "As", "As", "As", "B", "B", "B", "B", "B", "B", "As", "As", "As", "As", "As", "As", "B", "B", "B", "B", "B", "B", "As", "As", "As", "As", "As", "As", "B", "B", "B", "B", "B", "B", "As", "As", "As", "As", "As", "As", "B", "B", "B", "B", "B", "B", "As", "As", "As", "As", "As", "As", "B", "B", "B", "B", "B", "B", "As", "As", "As", "As", "As", "As", "B", "B", "B", "B", "B", "B", "As", "As", "As", "As", "As", "As", "B", "B", "B", "B", "B", "B", "As", "As", "As", "As", "As", "As", "B", "B", "B", "B", "B", "B", "As", "As", "As", "As", "As", "As", "B", "B", "B", "B", "B", "B", "As", "As", "As", "As", "As", "As", "Al", "Al", "Al", "Al", "Al", "Al", "As", "Al", "Al", "Al", "Al", "Al", "Al", "Al", "Al", "Al", "Al", "Al", "Al", "Al", "Al", "Al", "Al", "Al", "Al", "Al", "Al", "Al", "Al", "Al", "Al", "Al", "Al", "Al", "Al", "Al"], "cartesian_positions_angstrom": [[5.078, 4.295, -16.385], [5.12, 9.423, -16.332], [0.624, 2.649, -16.266], [2.811, 6.02, -16.249], [0.606, 7.697, -16.213], [2.824, 0.915, -16.229], [5.09, 6.823, -15.048], [5.113, 1.812, -15.012], [2.947, 3.459, -15.024], [0.486, 0.135, -14.98], [0.413, 5.106, -14.944], [3.017, 8.583, -14.918], [4.856, 4.718, -13.244], [5.323, 8.852, -13.221], [1.316, 8.732, -12.993], [2.034, 4.801, -12.959], [5.079, 6.776, -11.544], [1.697, 6.777, -11.458], [5.083, 2.991, -11.339], [5.074, 0.406, -11.331], [1.702, 0.405, -11.291], [1.682, 2.964, -11.287], [6.744, 6.748, -10.276], [3.415, 6.797, -10.274], [3.391, 3.278, -10.129], [6.756, 3.272, -10.125], [3.398, 0.115, -10.125], [6.764, 0.111, -10.124], [3.388, 5.078, -9.054], [6.768, 8.466, -9.052], [6.761, 5.062, -9.045], [3.397, 8.482, -9.042], [3.395, 1.697, -8.825], [6.758, 1.693, -8.824], [1.692, 5.075, -7.832], [1.695, 8.469, -7.832], [5.073, 5.07, -7.823], [5.082, 8.473, -7.822], [1.692, 1.695, -7.684], [5.076, 1.694, -7.668], [1.693, 6.773, -6.626], [5.077, 6.772, -6.622], [1.693, 10.128, -6.563], [1.692, 3.416, -6.563], [5.08, 10.128, -6.553], [5.074, 3.415, -6.554], [3.384, -0.019, -5.369], [3.381, 3.407, -5.369], [3.384, 6.77, -5.411], [0.002, -0.018, -5.368], [0.0, 3.407, -5.37], [0.0, 6.77, -5.41], [3.384, 1.694, -4.191], [3.384, 5.09, -4.186], [3.384, 8.45, -4.187], [0.002, 1.695, -4.191], [0.001, 5.091, -4.186], [0.002, 8.451, -4.187], [5.077, 8.461, -2.992], [5.077, 1.692, -2.992], [5.077, 5.077, -2.992], [1.692, 8.461, -2.992], [1.692, 1.692, -2.992], [1.692, 5.077, -2.992], [5.077, 0.0, -1.795], [5.077, 3.384, -1.795], [5.077, 6.769, -1.795], [1.692, 0.0, -1.795], [1.692, 3.384, -1.795], [1.692, 6.769, -1.795], [0.0, 6.769, -0.598], [0.0, 0.0, -0.598], [0.0, 3.384, -0.598], [3.384, 6.769, -0.598], [3.384, 0.0, -0.598], [3.384, 3.384, -0.598], [0.0, 8.461, 0.598], [0.0, 1.692, 0.598], [0.0, 5.077, 0.598], [3.384, 8.461, 0.598], [3.384, 1.692, 0.598], [3.384, 5.077, 0.598], [1.692, 5.077, 1.795], [1.692, 8.461, 1.795], [1.692, 1.692, 1.795], [5.077, 5.077, 1.795], [5.077, 8.461, 1.795], [5.077, 1.692, 1.795], [1.692, 6.769, 2.992], [1.692, 0.0, 2.992], [1.692, 3.384, 2.992], [5.077, 6.769, 2.992], [5.077, 0.0, 2.992], [5.077, 3.384, 2.992], [3.384, 3.382, 4.194], [3.384, 6.768, 4.193], [3.384, -0.002, 4.195], [-0.0, 3.384, 4.181], [0.0, 6.767, 4.18], [-0.001, -0.002, 4.181], [3.384, 5.076, 5.393], [3.385, 8.458, 5.396], [3.385, 1.692, 5.397], [0.001, 5.076, 5.372], [0.001, 8.458, 5.37], [0.001, 1.692, 5.369], [5.096, 8.454, 6.578], [5.096, 1.694, 6.578], [1.673, 1.692, 6.58], [1.674, 8.456, 6.579], [5.09, 5.074, 6.577], [1.678, 5.074, 6.581], [5.107, 10.15, 7.765], [1.672, 10.15, 7.773], [1.67, 3.383, 7.78], [5.096, 3.389, 7.778], [1.667, 6.767, 7.781], [5.095, 6.76, 7.78], [3.397, 10.148, 8.896], [3.38, 6.772, 8.924], [3.383, 3.372, 8.926], [6.765, 3.395, 9.028], [6.768, 10.148, 9.025], [6.764, 6.757, 9.033], [3.361, 5.074, 10.085], [3.394, 8.481, 10.082], [3.404, 1.662, 10.081], [0.007, 1.708, 10.228], [6.763, 8.443, 10.245], [6.756, 5.076, 10.288], [1.772, 1.688, 11.329], [1.769, 8.459, 11.34], [4.961, 5.075, 11.375], [5.032, 1.675, 11.38], [5.002, 8.46, 11.393], [1.762, 5.071, 11.42], [4.656, 3.37, 12.526], [1.825, 0.007, 12.517], [2.101, 3.33, 12.557], [4.641, 6.768, 12.557], [2.101, 6.812, 12.553], [4.934, 10.149, 12.608], [0.038, 9.977, 14.191], [3.337, 0.302, 14.661], [1.15, 7.456, 14.863], [5.555, 3.629, 14.891], [1.24, 2.462, 14.866], [5.343, 6.573, 15.009], [3.192, 5.0, 15.379], [0.682, 5.03, 16.137], [3.548, 8.173, 16.196], [5.775, 1.214, 16.284], [3.477, 2.628, 16.318], [1.286, 9.732, 16.472], [5.788, 8.808, 17.72], [1.26, 7.214, 17.679], [3.561, 0.319, 17.781], [1.213, 2.079, 17.741], [3.499, 5.448, 17.802], [5.723, 3.727, 17.784], [1.22, 4.634, 19.051], [1.256, 9.71, 19.196], [5.76, 6.304, 19.039], [3.477, 2.926, 19.12], [5.759, 1.215, 19.153], [3.506, 7.964, 19.07], [5.764, 3.772, 20.584], [5.752, 8.846, 20.56], [3.498, 5.456, 20.611], [1.243, 2.084, 20.563], [3.512, 0.381, 20.586], [1.256, 7.149, 20.514], [3.523, 2.915, 21.923], [3.51, 8.013, 21.932], [1.241, 4.611, 21.909], [5.754, 1.229, 21.968], [1.246, 9.695, 21.936], [5.751, 6.316, 21.864]]}, "structure_relaxed_in_r2scan": {"lattice_angstrom": [[6.769, 0.0, 0.0], [0.0, 10.154, 0.0], [2.982, 2.796, 39.644]], "species": ["Al", "Al", "Al", "Al", "Al", "Al", "Al", "Al", "Al", "Al", "Al", "Al", "Al", "Al", "Al", "Al", "As", "As", "As", "As", "As", "As", "B", "B", "B", "B", "B", "B", "As", "As", "As", "As", "As", "As", "B", "B", "B", "B", "B", "B", "As", "As", "As", "As", "As", "As", "B", "B", "B", "B", "B", "B", "As", "As", "As", "As", "As", "As", "B", "B", "B", "B", "B", "B", "As", "As", "As", "As", "As", "As", "B", "B", "B", "B", "B", "B", "As", "As", "As", "As", "As", "As", "B", "B", "B", "B", "B", "B", "As", "As", "As", "As", "As", "As", "B", "B", "B", "B", "B", "B", "As", "As", "As", "As", "As", "As", "B", "B", "B", "B", "B", "B", "As", "As", "As", "As", "As", "As", "B", "B", "B", "B", "B", "B", "As", "As", "As", "As", "As", "As", "B", "B", "B", "B", "B", "B", "As", "As", "As", "As", "As", "As", "Al", "Al", "Al", "Al", "Al", "Al", "As", "Al", "Al", "Al", "Al", "Al", "Al", "Al", "Al", "Al", "Al", "Al", "Al", "Al", "Al", "Al", "Al", "Al", "Al", "Al", "Al", "Al", "Al", "Al", "Al", "Al", "Al", "Al", "Al", "Al"], "cartesian_positions_angstrom": [[5.055, 4.278, -16.438], [5.094, 9.399, -16.384], [0.577, 2.629, -16.323], [2.801, 6.029, -16.336], [0.564, 7.669, -16.283], [2.791, 0.878, -16.277], [5.059, 6.787, -15.1], [5.064, 1.763, -15.001], [2.937, 3.408, -15.047], [0.463, 0.115, -14.99], [0.407, 5.105, -14.981], [2.984, 8.536, -14.962], [4.848, 4.704, -13.262], [5.32, 8.874, -13.273], [1.349, 8.731, -13.001], [2.062, 4.824, -12.998], [5.095, 6.78, -11.54], [1.698, 6.778, -11.453], [5.085, 3.023, -11.334], [5.085, 0.376, -11.334], [1.705, 0.388, -11.294], [1.691, 3.007, -11.299], [6.752, 6.749, -10.269], [3.421, 6.804, -10.278], [3.394, 3.284, -10.132], [6.764, 3.284, -10.131], [3.402, 0.111, -10.132], [6.772, 0.111, -10.129], [3.393, 5.078, -9.052], [6.774, 8.472, -9.046], [6.767, 5.062, -9.038], [3.399, 8.487, -9.038], [3.4, 1.698, -8.836], [6.764, 1.696, -8.834], [1.698, 5.073, -7.829], [1.699, 8.473, -7.827], [5.077, 5.07, -7.822], [5.086, 8.475, -7.82], [1.698, 1.696, -7.687], [5.081, 1.697, -7.672], [1.696, 6.772, -6.626], [5.08, 6.772, -6.624], [1.696, 10.132, -6.562], [1.697, 3.413, -6.563], [5.082, 10.131, -6.555], [5.077, 3.414, -6.556], [3.386, -0.018, -5.37], [3.386, 3.405, -5.368], [3.387, 6.771, -5.411], [0.005, -0.016, -5.369], [0.003, 3.406, -5.371], [0.004, 6.771, -5.411], [3.385, 1.693, -4.19], [3.384, 5.089, -4.187], [3.385, 8.452, -4.187], [0.002, 1.694, -4.19], [0.002, 5.089, -4.188], [0.002, 8.452, -4.187], [5.077, 8.461, -2.992], [5.077, 1.692, -2.992], [5.077, 5.077, -2.992], [1.692, 8.461, -2.992], [1.692, 1.692, -2.992], [1.692, 5.077, -2.992], [5.077, 0.0, -1.795], [5.077, 3.384, -1.795], [5.077, 6.769, -1.795], [1.692, 0.0, -1.795], [1.692, 3.384, -1.795], [1.692, 6.769, -1.795], [0.0, 6.769, -0.598], [0.0, 0.0, -0.598], [0.0, 3.384, -0.598], [3.384, 6.769, -0.598], [3.384, 0.0, -0.598], [3.384, 3.384, -0.598], [0.0, 8.461, 0.598], [0.0, 1.692, 0.598], [0.0, 5.077, 0.598], [3.384, 8.461, 0.598], [3.384, 1.692, 0.598], [3.384, 5.077, 0.598], [1.692, 5.077, 1.795], [1.692, 8.461, 1.795], [1.692, 1.692, 1.795], [5.077, 5.077, 1.795], [5.077, 8.461, 1.795], [5.077, 1.692, 1.795], [1.692, 6.769, 2.992], [1.692, 0.0, 2.992], [1.692, 3.384, 2.992], [5.077, 6.769, 2.992], [5.077, 0.0, 2.992], [5.077, 3.384, 2.992], [3.383, 3.384, 4.196], [3.384, 6.769, 4.195], [3.384, 0.0, 4.199], [0.0, 3.385, 4.184], [0.0, 6.768, 4.184], [-0.001, -0.0, 4.185], [3.381, 5.077, 5.396], [3.383, 8.459, 5.401], [3.382, 1.694, 5.402], [-0.002, 5.076, 5.38], [-0.002, 8.458, 5.377], [-0.002, 1.694, 5.377], [5.093, 8.457, 6.588], [5.093, 1.695, 6.588], [1.671, 1.692, 6.589], [1.672, 8.46, 6.588], [5.084, 5.076, 6.584], [1.678, 5.076, 6.589], [5.101, 10.152, 7.777], [1.67, 10.152, 7.786], [1.669, 3.385, 7.79], [5.088, 3.392, 7.787], [1.666, 6.769, 7.79], [5.088, 6.761, 7.788], [3.393, 10.151, 8.916], [3.376, 6.776, 8.942], [3.378, 3.369, 8.947], [6.76, 3.4, 9.031], [6.765, 10.153, 9.036], [6.758, 6.761, 9.038], [3.356, 5.074, 10.108], [3.389, 8.486, 10.108], [3.396, 1.657, 10.118], [-0.0, 1.718, 10.231], [6.759, 8.445, 10.252], [6.754, 5.08, 10.289], [1.746, 1.692, 11.349], [1.76, 8.465, 11.352], [4.962, 5.081, 11.39], [5.038, 1.682, 11.398], [5.0, 8.473, 11.406], [1.754, 5.07, 11.44], [4.669, 3.375, 12.539], [1.775, 0.009, 12.546], [2.08, 3.326, 12.586], [4.652, 6.777, 12.561], [2.091, 6.817, 12.564], [4.974, 10.162, 12.638], [0.012, 9.891, 14.176], [3.314, 0.276, 14.525], [1.175, 7.497, 14.891], [5.581, 3.616, 14.906], [1.209, 2.331, 14.912], [5.357, 6.625, 15.021], [3.248, 4.985, 15.414], [0.711, 5.011, 16.158], [3.574, 8.254, 16.212], [5.737, 1.165, 16.248], [3.488, 2.611, 16.307], [1.316, 9.829, 16.43], [5.799, 8.88, 17.735], [1.286, 7.244, 17.666], [3.551, 0.342, 17.827], [1.213, 2.118, 17.744], [3.496, 5.451, 17.816], [5.714, 3.704, 17.777], [1.195, 4.64, 19.04], [1.278, 9.727, 19.163], [5.765, 6.321, 19.023], [3.48, 2.91, 19.101], [5.757, 1.223, 19.143], [3.513, 7.989, 19.06], [5.76, 3.753, 20.576], [5.76, 8.83, 20.516], [3.495, 5.453, 20.578], [1.258, 2.064, 20.534], [3.526, 0.372, 20.567], [1.261, 7.147, 20.49], [3.524, 2.878, 21.876], [3.534, 7.982, 21.888], [1.244, 4.575, 21.872], [5.77, 1.213, 21.92], [1.269, 9.68, 21.858], [5.766, 6.3, 21.826]]}}, {"contact_face": "(100)", "contact_strains_percent": [-5.2, -5.2], "area_angstrom2": 57.3, "formula": "Al47As46B40", "electron_barrier_eV": 1.38, "hole_barrier_eV": 0.38, "interface_energy_J_per_m2": 0.79, "k_mesh": [4, 4, 1], "largest_force_eV_per_angstrom": 0.075, "relaxation_settled": true, "thickest_mixed_layer_angstrom": 1.9, "contact_atoms": 47, "contact_atoms_over_3.6_angstrom_from_the_semiconductors": 30, "structure_from_the_learned_potential": {"lattice_angstrom": [[3.384, 6.769, 0.0], [-6.769, 3.384, 0.0], [1.461, 1.462, 35.502]], "species": ["Al", "Al", "Al", "Al", "Al", "Al", "Al", "Al", "Al", "Al", "Al", "Al", "As", "As", "As", "As", "As", "B", "B", "B", "B", "B", "As", "As", "As", "As", "As", "B", "B", "B", "B", "B", "As", "As", "As", "As", "As", "B", "B", "B", "B", "B", "As", "As", "As", "As", "As", "B", "B", "B", "B", "B", "As", "As", "As", "As", "As", "B", "B", "B", "B", "B", "As", "As", "As", "As", "As", "B", "B", "B", "B", "B", "As", "As", "As", "As", "As", "B", "B", "B", "B", "B", "As", "As", "As", "As", "As", "B", "B", "B", "B", "B", "As", "As", "As", "As", "As", "Al", "Al", "Al", "Al", "As", "Al", "Al", "Al", "Al", "Al", "Al", "Al", "Al", "Al", "Al", "Al", "Al", "Al", "Al", "Al", "Al", "Al", "Al", "Al", "Al", "Al", "Al", "Al", "Al", "Al", "Al", "Al", "Al", "Al", "Al", "Al"], "cartesian_positions_angstrom": [[-3.005, 4.442, -12.915], [-4.39, 6.834, -12.891], [-0.359, 4.808, -12.97], [0.019, 2.182, -12.89], [1.972, 6.146, -12.672], [-5.485, 3.173, -12.917], [-1.617, 7.278, -12.889], [-2.619, 1.778, -12.806], [0.129, 0.343, -10.646], [-0.092, 6.464, -10.797], [-3.843, 3.244, -10.675], [-3.021, 6.85, -10.647], [-3.379, 5.05, -9.026], [-3.383, 8.64, -8.999], [0.005, 8.24, -9.01], [0.002, 4.701, -8.961], [-0.004, 2.125, -8.928], [-1.69, 8.455, -7.804], [-5.06, 5.151, -7.782], [-1.702, 5.008, -7.783], [1.7, 5.046, -7.788], [-1.706, 1.73, -7.786], [-1.697, 6.752, -6.606], [-5.068, 3.4, -6.61], [1.693, 6.771, -6.611], [-5.028, 6.786, -6.538], [-1.739, 3.375, -6.536], [-0.0, 6.776, -5.406], [-3.411, 3.395, -5.36], [-3.358, 6.764, -5.36], [-6.765, 3.378, -5.407], [0.0, 3.384, -5.385], [-3.394, 1.691, -4.189], [-3.385, 5.079, -4.172], [-3.374, 8.466, -4.189], [0.002, 1.687, -4.196], [0.0, 5.084, -4.195], [1.692, 5.077, -2.992], [-1.692, 1.692, -2.992], [-1.692, 5.077, -2.992], [-1.692, 8.461, -2.992], [-5.077, 5.077, -2.992], [1.692, 6.769, -1.795], [-1.692, 3.384, -1.795], [-1.692, 6.769, -1.795], [-5.077, 3.384, -1.795], [1.692, 3.384, -1.795], [-3.384, 6.769, -0.598], [-6.769, 3.384, -0.598], [0.0, 3.384, -0.598], [0.0, 6.769, -0.598], [-3.384, 3.384, -0.598], [-3.384, 8.461, 0.598], [0.0, 1.692, 0.598], [0.0, 5.077, 0.598], [-3.384, 1.692, 0.598], [-3.384, 5.077, 0.598], [-1.692, 5.077, 1.795], [-1.692, 8.461, 1.795], [-5.077, 5.077, 1.795], [1.692, 5.077, 1.795], [-1.692, 1.692, 1.795], [-1.692, 6.769, 2.992], [-5.077, 3.384, 2.992], [-5.077, 6.769, 2.992], [1.692, 6.769, 2.992], [-1.692, 3.384, 2.992], [-0.0, 3.382, 4.182], [0.0, 6.764, 4.194], [-3.386, 3.378, 4.183], [-3.385, 6.773, 4.183], [-3.387, 10.154, 4.194], [0.004, 5.062, 5.386], [-3.38, 1.691, 5.391], [-3.383, 5.077, 5.363], [-3.391, 8.46, 5.393], [-0.004, 1.702, 5.387], [-5.066, 5.102, 6.553], [-1.701, 5.045, 6.555], [-1.694, 8.457, 6.584], [-1.69, 1.694, 6.603], [1.685, 5.071, 6.605], [-5.086, 3.432, 7.732], [-1.681, 6.716, 7.733], [-5.062, 6.756, 7.804], [1.688, 6.771, 7.805], [-1.715, 3.389, 7.806], [-6.733, 3.4, 8.971], [-3.316, 6.742, 8.977], [-0.038, 6.76, 8.984], [-3.459, 3.39, 8.992], [-0.007, 3.383, 8.998], [-2.976, 8.464, 10.104], [-0.394, 8.453, 10.163], [0.194, 5.077, 10.191], [-0.216, 1.69, 10.201], [-3.402, 5.067, 10.241], [-1.58, 4.68, 11.841], [-5.217, 5.504, 11.885], [2.05, 5.014, 11.86], [-1.999, 1.691, 11.998], [-2.84, 8.403, 13.804], [0.022, 0.764, 13.906], [0.884, 6.412, 13.895], [-1.143, 3.212, 14.05], [-1.757, 5.982, 14.13], [1.54, 3.747, 14.089], [-3.67, 2.014, 14.175], [-4.099, 4.636, 14.185], [2.564, 5.539, 16.069], [-3.444, 6.352, 16.289], [-0.913, 7.28, 16.342], [-0.016, 4.767, 16.164], [0.754, 2.183, 16.186], [-5.083, 3.078, 16.297], [-2.514, 3.836, 16.298], [-1.739, 1.274, 16.117], [1.656, 3.924, 18.293], [-4.32, 4.756, 18.372], [-1.746, 5.515, 18.385], [-0.838, 2.995, 18.347], [-0.071, 0.453, 18.316], [-2.55, 8.087, 18.338], [-3.395, 2.235, 18.406], [0.779, 6.442, 18.281], [0.837, 2.172, 20.448], [-5.156, 3.016, 20.546], [-2.585, 3.872, 20.446], [-1.679, 1.346, 20.542], [2.469, 5.554, 20.331], [-3.394, 6.437, 20.533], [-0.839, 7.277, 20.4], [-0.057, 4.702, 20.48]]}, "structure_relaxed_in_r2scan": {"lattice_angstrom": [[3.384, 6.769, 0.0], [-6.769, 3.384, 0.0], [1.395, 1.423, 35.52]], "species": ["Al", "Al", "Al", "Al", "Al", "Al", "Al", "Al", "Al", "Al", "Al", "Al", "As", "As", "As", "As", "As", "B", "B", "B", "B", "B", "As", "As", "As", "As", "As", "B", "B", "B", "B", "B", "As", "As", "As", "As", "As", "B", "B", "B", "B", "B", "As", "As", "As", "As", "As", "B", "B", "B", "B", "B", "As", "As", "As", "As", "As", "B", "B", "B", "B", "B", "As", "As", "As", "As", "As", "B", "B", "B", "B", "B", "As", "As", "As", "As", "As", "B", "B", "B", "B", "B", "As", "As", "As", "As", "As", "B", "B", "B", "B", "B", "As", "As", "As", "As", "As", "Al", "Al", "Al", "Al", "As", "Al", "Al", "Al", "Al", "Al", "Al", "Al", "Al", "Al", "Al", "Al", "Al", "Al", "Al", "Al", "Al", "Al", "Al", "Al", "Al", "Al", "Al", "Al", "Al", "Al", "Al", "Al", "Al", "Al", "Al", "Al"], "cartesian_positions_angstrom": [[-2.957, 4.487, -12.904], [-4.438, 6.848, -12.835], [-0.284, 4.76, -12.884], [0.022, 2.144, -12.791], [2.016, 6.132, -12.71], [-5.422, 3.149, -12.864], [-1.634, 7.207, -12.831], [-2.632, 1.767, -12.795], [0.053, 0.348, -10.665], [0.002, 6.477, -10.802], [-3.797, 3.257, -10.688], [-3.083, 6.846, -10.64], [-3.393, 5.051, -9.015], [-3.381, 8.628, -9.001], [-0.008, 8.278, -9.018], [-0.005, 4.725, -8.954], [-0.005, 2.093, -8.918], [-1.696, 8.458, -7.798], [-5.071, 5.144, -7.777], [-1.702, 5.012, -7.787], [1.693, 5.06, -7.791], [-1.707, 1.721, -7.788], [-1.7, 6.752, -6.608], [-5.073, 3.4, -6.605], [1.688, 6.772, -6.611], [-5.034, 6.788, -6.544], [-1.741, 3.375, -6.544], [-0.005, 6.774, -5.406], [-3.413, 3.394, -5.362], [-3.361, 6.764, -5.362], [-6.77, 3.38, -5.406], [-0.002, 3.385, -5.388], [-3.394, 1.689, -4.189], [-3.386, 5.078, -4.172], [-3.376, 8.466, -4.188], [0.002, 1.689, -4.196], [-0.002, 5.081, -4.195], [1.692, 5.077, -2.992], [-1.692, 1.692, -2.992], [-1.692, 5.077, -2.992], [-1.692, 8.461, -2.992], [-5.077, 5.077, -2.992], [1.692, 6.769, -1.795], [-1.692, 3.384, -1.795], [-1.692, 6.769, -1.795], [-5.077, 3.384, -1.795], [1.692, 3.384, -1.795], [-3.384, 6.769, -0.598], [-6.769, 3.384, -0.598], [0.0, 3.384, -0.598], [0.0, 6.769, -0.598], [-3.384, 3.384, -0.598], [-3.384, 8.461, 0.598], [0.0, 1.692, 0.598], [0.0, 5.077, 0.598], [-3.384, 1.692, 0.598], [-3.384, 5.077, 0.598], [-1.692, 5.077, 1.795], [-1.692, 8.461, 1.795], [-5.077, 5.077, 1.795], [1.692, 5.077, 1.795], [-1.692, 1.692, 1.795], [-1.692, 6.769, 2.992], [-5.077, 3.384, 2.992], [-5.077, 6.769, 2.992], [1.692, 6.769, 2.992], [-1.692, 3.384, 2.992], [-0.0, 3.383, 4.182], [0.001, 6.765, 4.193], [-3.386, 3.38, 4.183], [-3.384, 6.772, 4.183], [-3.387, 10.155, 4.193], [0.003, 5.063, 5.384], [-3.384, 1.692, 5.39], [-3.386, 5.076, 5.363], [-3.391, 8.459, 5.392], [-0.007, 1.703, 5.384], [-5.071, 5.101, 6.553], [-1.702, 5.047, 6.554], [-1.696, 8.459, 6.582], [-1.692, 1.694, 6.6], [1.684, 5.071, 6.602], [-5.09, 3.43, 7.735], [-1.68, 6.718, 7.734], [-5.068, 6.757, 7.801], [1.689, 6.769, 7.802], [-1.717, 3.387, 7.801], [-6.747, 3.395, 8.976], [-3.324, 6.746, 8.968], [-0.026, 6.764, 8.979], [-3.455, 3.389, 8.98], [-0.013, 3.382, 8.993], [-2.997, 8.454, 10.093], [-0.367, 8.458, 10.139], [0.153, 5.073, 10.192], [-0.186, 1.692, 10.213], [-3.416, 5.071, 10.218], [-1.609, 4.732, 11.851], [-5.209, 5.482, 11.899], [2.039, 5.063, 11.845], [-2.0, 1.652, 11.988], [-2.75, 8.481, 13.717], [0.067, 0.812, 13.917], [0.912, 6.398, 13.878], [-1.13, 3.254, 14.006], [-1.742, 6.056, 14.088], [1.604, 3.74, 14.064], [-3.626, 1.997, 14.113], [-4.024, 4.637, 14.144], [2.541, 5.535, 16.099], [-3.423, 6.343, 16.32], [-0.893, 7.288, 16.349], [-0.029, 4.763, 16.168], [0.778, 2.194, 16.233], [-5.096, 3.079, 16.245], [-2.52, 3.829, 16.289], [-1.722, 1.283, 16.146], [1.647, 3.903, 18.324], [-4.312, 4.726, 18.393], [-1.725, 5.516, 18.36], [-0.85, 2.993, 18.363], [-0.052, 0.463, 18.328], [-2.561, 8.1, 18.338], [-3.393, 2.212, 18.374], [0.803, 6.424, 18.286], [0.818, 2.141, 20.486], [-5.164, 2.988, 20.561], [-2.598, 3.872, 20.429], [-1.71, 1.343, 20.552], [2.453, 5.571, 20.358], [-3.432, 6.442, 20.576], [-0.86, 7.251, 20.384], [-0.061, 4.684, 20.549]]}}], "notes_on_the_results": {"notes": ["in cells 1, 2 and 3 the two interfaces together are rich in the semiconductor's anions, as the search could choose among a face's endings and add atoms; a real contact with fewer to draw on could have another barrier", "in 1 of its 3 cells the two crystals have mixed, so the interface isn't abrupt: the barrier there is that of the mixed layer found, and not of the contact's own crystal and face, and the interface energy includes the heat of that reaction, as far as this thin cell and short search let it go", "the search could add or remove atoms at the chemical potentials given, as if from a reservoir, and the interface energy includes what that gained; had the two crystals been their only source, with pure elements left over, the same cells would give 0.96 J/m², or less if those elements reacted in turn"]}, "run_times": ["structure search with the learned potential PET-MAD, 3 runs (133 to 180 atoms): 593 to 1,154 s each on 16 vCPUs (AMD EPYC).", "r²SCAN relaxation in our DFT code, 3 runs (133 to 180 atoms): 80 to 150 s each on 16 vCPUs (AMD EPYC, Intel Xeon).", "r²SCAN single point in our DFT code (180 atoms): 882 s on 16 vCPUs (AMD EPYC).", "r²SCAN single point in our DFT code, 2 runs (133 to 178 atoms): 120 to 220 s each on 16 vCPUs (AMD EPYC)."]}